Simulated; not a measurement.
{"fragment": "BH2F", "formula": "BH2F", "face": "Ir(100)", "about": "Part of a network of reactions for the thermal atomic layer deposition of Ir on itself. The slab was cut from the crystal at rev-vdW-DF2's lattice (a = 3.859 Å), and is 7.7 Å thick, with its lowest 60% of atoms held. In rev-vdW-DF2 its surface energy is 22% above that of the lowest face that was tried, (111). In rev-vdW-DF2's tests of this slab with Cl, CO and an adatom, a finer k-mesh than the energies' moved an energy of adsorption by up to 0.009 eV (0.5%), a wider cell (where the site was the same) by 0.02 eV (0.9%), and more held layers by 0.06 eV (3.3%), where the percentages are of those energies' mean size. This face is as it was cut. A real clean Ir(100) takes on a denser, nearly hexagonal top layer, which many adsorbates undo, and which wasn't calculated.", "method": "Plane-wave PAW DFT. rev-vdW-DF2 made the structures and vibrations, from starts that learned potentials proposed, and r²SCAN+rVV10, optB88-vdW and RPBE are single points on those structures. optB88-vdW is close kin to rev-vdW-DF2, so their agreement shows little, and RPBE has no dispersion, so it binds large fragments too weakly. A star marks what is adsorbed. Each fragment is alone in its cell on a clean face, where a film that grows is crowded and rough. Energies are electronic, with no zero-point energy unless they say so. The slab is Ir80, with its lowest 48 atoms held, in a cell of 1.19 nm² by 25 Å, with a dipole correction. Its k-mesh is 2×2 shifted for structures and 3×3 shifted for energies, which are extrapolated from a Gaussian smearing of 0.2 eV. Each energy had a search for lower electronic states. rev-vdW-DF2's also tested for a magnet, and the other methods have spin only where it found one. Free molecules and solids were relaxed in rev-vdW-DF2 too, in cells and meshes of their own, and each method has one cutoff for them and the slab. Atoms count as bonded within 1.22 times the sum of their covalent radii plus 0.1 Å, and hollows of different stacking aren't told apart. Wavenumbers are with the slab held still, so by the reduced mass the stretch of a bond to one of its atoms is too low, by up to about half where that atom is much the lighter.", "search": "The learned potential PET-MAD relaxed 40 starts, which were made by docking it at random sites. It then tried 16 changes to the lowest. Another learned potential relaxed 96 more starts. DFT relaxed 6 of the proposed structures.", "known_errors": ["Against 9 binding energies of H, O and small molecules on Ru, Rh and Ir, derived from measurements, the mean absolute error was 0.33 eV (29% of the mean size) in rev-vdW-DF2, 0.49 (43%) in r²SCAN+rVV10, 0.33 (29%) in optB88-vdW and 0.29 (25%) in RPBE. In rev-vdW-DF2, all of them were too strong. RPBE's error is mostly that of NH₃ and two alkanes, which it binds too weakly or not at all. In rev-vdW-DF2, 7 differences between them of over 0.2 eV (0.61 on average) were 25% off, and 100% had the right sign. So rev-vdW-DF2 missed our pass mark (0.2 eV and 25%, with differences under 50% off and 85% right in sign). Trends between faces are barely tested. No measured case had a halogen, a precursor or a large ligand, or was on Mo or a compound.", "A random 75 early fragments were searched again, about three times as hard and from another seed. In rev-vdW-DF2 that found a state over 0.1 eV lower (3% of a mean formation energy) in 6 of them, by at most 0.8 eV. The larger ones among them had had about 50 to 65 starts on PET-MAD, where later ones have 112."], "first_starts_that_became_something_else_on_PET-MAD": {"BF* + 2 H*": 33, "BHF* + H*": 5}, "outcome": "No minimum was found in which it stays whole. In rev-vdW-DF2 the lowest of its starts relaxed to BF* + 2 H*.", "run_times": ["a search for a fragment's poses with the learned potential PET-MAD (84 atoms): 280 s on 16 vCPUs (AMD EPYC).", "relaxations with a learned potential, and not DFT (84 atoms): 10 s on one shared H100.", "rev-vdW-DF2 relaxation of a slab, 7 runs (80 to 84 atoms): 58 to 991 s each on 16 vCPUs (AMD EPYC, Intel Xeon).", "rev-vdW-DF2 single point on a slab, with a search for lower electronic states, 2 runs (80 atoms): 29 to 641 s each on 16 vCPUs (AMD EPYC).", "r²SCAN+rVV10 single point on a slab, with a search for lower electronic states (80 atoms): 193 s on 16 vCPUs (AMD EPYC).", "optB88-vdW single point on a slab, with a search for lower electronic states (80 atoms): 49 s on 16 vCPUs (AMD EPYC).", "RPBE single point on a slab, with a search for lower electronic states (80 atoms): 56 s on 16 vCPUs (AMD EPYC)."]}